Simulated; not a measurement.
{"formula": "Mn3RhSe6", "space_group": "R3", "property": "surface energy and work function", "of": {"face": "(0 0 0 1)", "terminations": ["Mn, with 3 Se at 1.18 Å and Mn at 2.44 Å beneath it as cut", "Mn, with 3 Se at 1.20 Å and Rh at 2.44 Å beneath it as cut"]}, "method": {"name": "r²SCAN on a slab", "program": "dft", "known_error": "In our r²SCAN tests on four faces of Fe and Ni, work functions were 0.25 to 1.0 eV too low, and Fe's mean surface energy matched measurement; other magnets' are untested."}, "notes": ["The slab was started in the crystal's magnetic order, and no other was tried at the face.", "The surface stress is rough: in our test on one face of a metal, it went from 0.8 to 1.9 N/m with the mesh and the thickness.", "The moments are sizes, for each element's outermost atoms, however deep those lie. Each is within a sphere whose radius is about 0.4 of its atom's shortest bond, so a change in that bond at the face changes the value by that alone.", "The cut breaks 16.7 Mn–Se (2.60 to 2.65 Å) bonds per nm², for the two new faces together.", "The slab's two sides differ, so its energy and stress are their means, and any pair of numbers is in the order of the terminations.", "The slab is bare and stoichiometric. A learned potential (PET-OMat) chose its cut and starting positions, from which r²SCAN relaxed it, with its middle held. A reconstruction may have been missed, and no other thickness was tried.", "The remaining notes are on the crystal's structure and ground state.", "Without a U, r²SCAN can turn an insulating sulfide or selenide with moments into a metal, as r²SCAN did GaV₄S₈ in our tests, though most such metals had no gap in HSE06 either.", "r²SCAN can give a metal moments that are too large, or that the real one lacks, and can choose the wrong order."], "caution": "Some of these results are doubtful; see the notes after them.", "values": {"mean_surface_energy_J_per_m2": 0.2, "work_function_eV": [5.71, 5.75], "mean_tensile_surface_stress_averaged_over_directions_N_per_m": 0.5, "outer_atoms_move_out_from_slab_middle_A": [{"Mn": -2.25}, {"Mn": -2.22}], "moment_within_spheres_of_topmost_atoms_μB": [{"Mn": 4.06}, {"Mn": 4.05}], "their_moment_within_spheres_in_the_crystal_μB": [{"Mn": 4.04}, {"Mn": 3.94}]}, "structure": {"cell": {"a": 6.446, "c": 17.123}, "sites": [["Mn", "3a", 0, 0, 0], ["Mn", "3a", 0, 0, 0.191], ["Mn", "3a", 0, 0, 0.4947], ["Rh", "3a", 0, 0, 0.6854], ["Se", "9b", 0.0074, 0.698, 0.5933], ["Se", "9b", 0.0236, 0.3475, 0.7579]], "relaxed_in": "r²SCAN", "starting_structure": "a calculated one from the Alexandria database", "slab": {"atoms": 20, "thickness_A": 11.4, "surface_cell": {"a": 6.45, "b": 6.45, "gamma": 120.0}}}, "ground_state": {"method": "r²SCAN", "program": "dft", "energy_above_hull_meV_per_atom": 69, "magnetic_order": "ferromagnetic"}, "notes_on_the_results": {"notes": ["Relaxing moves Mn atoms by up to 2.3 Å, so the values are of a face that has rearranged, and may no longer end as it was cut.", "The atoms of so soft a crystal can stay where the learned potential left them, with forces under the limit, so the outer atoms' moves are unsure.", "The remaining notes are on the crystal's structure and ground state.", "The Mn ions lie on a symmetry axis and, by a rough count from the net moment, may have their d level partly filled, and no run started from a Jahn–Teller distortion that alternates from ion to ion. So r²SCAN could have missed a gap that needs such a distortion, or an order of the orbitals or charges."]}, "run_times": {"this_property": ["The learned potential PET-OMat, first guess at the structure, which DFT may not use (10 atoms): 10 s on 4 vCPUs (AMD EPYC).", "The learned potential PET-OMat, screening and relaxations of candidate slabs, 2 runs (at most 96 atoms): 80 s (1 face) and 2.1 min (14 faces) on 16 vCPUs (Intel Xeon).", "r²SCAN relaxation in a fixed cell, 2 runs (36 k-points, spin-polarised, cell with vacuum, 5 steps): 86 s (20 atoms) and 94 s (30 atoms) on 16 vCPUs.", "r²SCAN single point, 4 runs (spin-polarised): from 55 s (10 atoms, 972 k-points) to 3.5 min (10 atoms, 1,008 k-points) on 16 vCPUs, summing to 7.1 min.", "Together these used 3.6 vCPU-hours.", "These runs were for 2 cuts of its faces together."]}}